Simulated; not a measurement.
{"formula": "BaZn3(BO3)2F2", "space_group": "P-3", "property": "band gap under pressure", "method": {"name": "r²SCAN, from cells of slightly less and more volume with the shape and atoms relaxed, at 0 K", "program": "dft", "known_error": "In our tests of r²SCAN on nine mostly stiff crystals without moments, the gap's dE/d ln V was on average 1.0 eV from the measured one and its dE/dP 7 meV per GPa, though a soft crystal's error per GPa can be many times that."}, "notes": ["The remaining notes are on the crystal's structure and ground state.", "The gap in r²SCAN is typically 20 to 30% too narrow, by our tests."], "values": {"gap_slope_with_pressure_meV_per_GPa": 58.1, "gap_slope_with_log_volume_eV": -4.58, "least_direct_gap_slope_with_log_volume_eV": -3.56, "hydrostatic_bulk_modulus_GPa": 78.8}, "structure": {"cell": {"a": 4.89, "c": 7.695}, "sites": [["Ba", "1a", 0, 0, 0], ["Zn", "1b", 0, 0, 0.5], ["Zn", "2d", "1/3", "2/3", 0.289], ["B", "2d", "1/3", "2/3", 0.6718], ["O", "6g", 0.0721, 0.3683, 0.67], ["F", "2d", "1/3", "2/3", 0.0318]], "relaxed_in": "r²SCAN", "starting_structure": "a calculated one from the Open Quantum Materials Database"}, "ground_state": {"method": "r²SCAN", "program": "dft", "energy_above_hull_meV_per_atom": 12, "band_gap_eV": 4.35, "magnetic_order": "none"}, "notes_on_the_results": {"notes": ["With 2% less and more volume (steps of 0.02 in ln V), and the shape and atoms relaxed, the pressure changes by +1.70 and −1.46 GPa, which is a bulk modulus of 78.8 GPa. Each 1% of volume changes a by 0.13% and c by 0.75%.", "The r²SCAN gap changes by +93 meV when squeezed and by −90 meV when stretched, so dE/d ln V is −4.58 eV and dE/dP is 58.1 meV per GPa.", "The least direct gap changes by +72 meV when squeezed and by −71 meV when stretched, so its dE/d ln V is −3.56 eV and its dE/dP is 45.2 meV per GPa."]}, "run_times": {"this_property": ["r²SCAN relaxation in a fixed cell, 5 runs (14 atoms, 288 k-points): from 10 s (4 steps) to 16 s (5 steps) on 16 vCPUs (AMD EPYC), summing to 60 s.", "r²SCAN single point with band energies, 3 runs (14 atoms, 75 k-points, bands at 50 k-points): 17 s each on 4 vCPUs (AMD EPYC), summing to 51 s.", "Together these used 19 vCPU-minutes."]}}